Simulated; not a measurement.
{"formula": "Zr5Mn4Fe", "space_group": "P4/mmm", "property": "electric field gradients and quadrupole couplings", "method": {"name": "r²SCAN", "program": "dft", "known_error": "In our tests on 74 crystals, none a known magnet or with a U, 83 quadrupole couplings lay typically 10% from the measured ones, but small ones can be far off, and in four salts with nearly degenerate d orbitals Fe's Mössbauer splittings were mostly 1.6 to 3 times too large."}, "notes": ["The gradients are for atoms at rest. Vzz is the tensor's principal value of largest size. A coupling is the size of eQVzz/h, for the isotope's tabulated quadrupole moment Q (Stone, IAEA, INDC(NDS)-0833, 2021). A site's number counts its element's sites in the structure's order.", "The gradients are those of the magnetic state, whose order, uneven filling of the orbitals or slight distortion can give a site a gradient or an asymmetry that the structure's symmetry forbids. Where it makes a site's atoms differ, the largest is given. An NQR line leaves out the hyperfine field of that order, which would split it.", "The remaining notes are on the crystal's structure and ground state.", "r²SCAN puts the magnetic metals Cr, Fe and Co too low in energy beside many of their compounds, so one that has been made can seem unstable, most of all where that element is among its competing phases.", "r²SCAN can give a metal moments that are too large, or that the real one lacks, and can choose the wrong order.", "r²SCAN's large moments on Mn made several metals' volumes over 5% too large in our tests."], "caution": "Some of these results are doubtful; see the notes after them.", "values": {"sites": {"Zr1": {"Vzz_1e21_V_per_m2": -1.61, "asymmetry": 0.0, "isotope": "91Zr", "quadrupole_coupling_size_MHz": 6.86, "highest_NQR_line_MHz": 2.06}, "Zr2": {"Vzz_1e21_V_per_m2": -2.27, "asymmetry": 0.0, "isotope": "91Zr", "quadrupole_coupling_size_MHz": 9.65, "highest_NQR_line_MHz": 2.9}, "Zr3": {"Vzz_1e21_V_per_m2": -0.52, "asymmetry": 0.0, "isotope": "91Zr", "quadrupole_coupling_size_MHz": 2.2, "highest_NQR_line_MHz": 0.66}, "Mn1": {"Vzz_1e21_V_per_m2": 0.01}, "Mn2": {"Vzz_1e21_V_per_m2": -0.01}, "Fe": {"Vzz_1e21_V_per_m2": 0.35, "asymmetry": 0.0}}}, "structure": {"cell": {"a": 3.216, "c": 17.958}, "sites": [["Zr", "1a", 0, 0, 0], ["Zr", "2g", 0, 0, 0.2067], ["Zr", "2g", 0, 0, 0.4122], ["Mn", "2h", 0.5, 0.5, 0.1031], ["Mn", "2h", 0.5, 0.5, 0.3101], ["Fe", "1d", 0.5, 0.5, 0.5]], "relaxed_in": "r²SCAN", "starting_structure": "a guess, made by putting other elements into a known structure and scaling its cell"}, "ground_state": {"method": "r²SCAN", "program": "dft", "energy_above_hull_meV_per_atom": 124, "magnetic_order": "ferrimagnetic", "kind_of_order_is_decided_in_this_method": false}, "notes_on_the_results": {"notes": ["At Mn1, a coarser mesh of k-points changes the gradient by 420%.", "At Mn2, a coarser mesh of k-points changes the gradient by 313%.", "By Löwdin's projections, Mn1's d orbitals hold 5.56 electrons, and dxy + dx²−y² − (dxz + dyz)/2 − dz² is +0.01, with z along the axis of Vzz; Mn2's d orbitals hold 5.58 electrons, and dxy + dx²−y² − (dxz + dyz)/2 − dz² is −0.01, with z along the axis of Vzz. These counts move charge from anions to cations, so they compare only between sites with like neighbours, and to about 0.03 electron. A positive imbalance makes Vzz more positive, but uneven p orbitals, which aren't counted, often outweigh it.", "At Zr1, Zr2, Zr3 and Fe, a coarser mesh of k-points may change the gradient by up to a quarter, or by 0.04 × 10²¹ V/m² where it is small.", "At Mn1 the asymmetry comes out as 0.00, with Vzz along c, and 55Mn's coupling and highest NQR line as 0.052 and 0.016 MHz. Only Vzz is given as a value, and it shows only that the gradient is near zero, since in a metal so small a one may be mostly the k-mesh's noise.", "At Mn2 the asymmetry comes out as 0.00, with Vzz along c, and 55Mn's coupling and highest NQR line as 0.044 and 0.013 MHz. Only Vzz is given as a value, and it shows only that the gradient is near zero, since in a metal so small a one may be mostly the k-mesh's noise.", "The remaining notes are on the crystal's structure and ground state.", "The magnetic order is undecided, since the lowest states are too close to rank with confidence."]}, "run_times": {"this_property": ["r²SCAN single point with electric field gradients, 2 runs (10 atoms, spin-polarised): 40 s (1,024 k-points) and 81 s (2,166 k-points) on 16 vCPUs (AMD EPYC).", "r²SCAN single point (10 atoms, 484 k-points, spin-polarised): 23 s on 16 vCPUs (AMD EPYC).", "Together these used 38 vCPU-minutes."]}}